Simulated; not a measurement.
{"formula": "Cs2SbCl6", "space_group": "I4_1/amd", "property": "Bader charges", "method": {"name": "r²SCAN+rVV10, with Bader's analysis of the density", "program": "our DFT code", "known_error": "In our tests on over 100 crystals, our DFT code's and VASP's mean charges of an element differed by 0.01 e in the median, and by about 0.3 e at most, in perchlorates, where our DFT code's match a calculation with all the electrons."}, "notes": ["Sites are numbered by element in the order of the structure's list, and are given only where an element's atoms differ by 0.05 e or more.", "A Bader charge is not an oxidation state: in a salt it's usually smaller, and in an alloy it also counts how the atoms share the space.", "Our own script averages the atoms' charges, and gives any maximum of the density on a bond between two like atoms of a non-metal or metalloid to those atoms.", "Electrons between the atoms, as in an electride, count as an atom's unless the density has a maximum there.", "The values leave out spin–orbit coupling."], "caution": "The crystal's structure or ground state is in some doubt; see the notes after the results.", "values": {"mean_charges_e": {"Cs": 0.88, "Sb": 1.96, "Cl": -0.62}, "charges_of_unlike_sites_e": {"Sb1": 1.72, "Sb2": 2.2, "Cl1": -0.57, "Cl2": -0.67, "Cl3": -0.67, "Cl4": -0.56}, "mean_basin_volumes_Å3": {"Cs": 35.9, "Sb": 15.1, "Cl": 31.2}}, "structure": {"origin_choice": 2, "cell": {"a": 10.29, "c": 20.729}, "sites": [["Cs", "16f", 0.2354, 0, 0], ["Sb", "4a", 0, 0.75, 0.125], ["Sb", "4b", 0, 0.25, 0.375], ["Cl", "8e", 0, 0.25, 0.2575], ["Cl", "8e", 0, 0.25, 0.7489], ["Cl", "16h", 0, -0.0044, 0.8716], ["Cl", "16h", 0, 0.0136, 0.3759]], "relaxed_in": "r²SCAN+rVV10", "starting_structure": "a calculated one from the Materials Project"}, "ground_state": {"method": "r²SCAN+rVV10", "program": "our DFT code", "energy_above_hull_meV_per_atom": 0, "magnetic_order": "none"}, "notes_on_the_results": {"notes": ["The remaining notes are on the crystal's structure and ground state.", "The ground state's Fermi level lies about 0.9 eV above a gap of about 0.9 eV, with 4 electrons between them for every 36 atoms, and about 0.3 eV below a gap of about 3.0 eV, with 4 holes between them for every 36 atoms.", "By the formula's charges, its Sb has a partly filled s shell, so in the real crystal those ions may split into two valences and open a gap. In our tests BaBiO₃, SrBiO₃ and BiO₂ were metals with one Bi site, but had gaps in lower forms with two."]}, "run_times": {"this_property": ["Our DFT code, r²SCAN+rVV10 single point with Bader charges (36 atoms, 5×5×5 k-mesh): 37 s on 16 vCPUs (AMD EPYC)."]}}